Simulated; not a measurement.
{"material": "amorphous TiO₂", "defect": "interstitial Br", "method": "These results are calculated by density functional theory, in the hybrid HSE06 unless a key names another functional. The film is modelled by 6 periodic cells, with no surface, which were chosen from 8 for a low energy and a wide gap. First the learned potential PET-MAD-S 1.6 quenched them from the melt at about 50 K/ps, with springs to keep hot anions from pairing. r²SCAN then aged each by keeping whichever of over 100 local disturbances lowered it, and r²SCAN+rVV10 relaxed it to zero stress. Plain r²SCAN then relaxed its atoms once more. Each site is a random hollow of a cell. The film only relaxes about the defect, and isn't melted or annealed with it, so an impurity that was there during growth may be bonded otherwise. The search can move the defect by a bond or more, and to another place at each charge. Our plane-wave PAW DFT code relaxed each charge at fixed volume and spin, first in r²SCAN (500 eV) from distorted starts and from the neighbouring charges' structures, and then in HSE06 (450 eV) from the best of those, at Γ. Spin–orbit coupling and zero-point motion are left out. Charged cells have Kumagai and Oba's correction, and vertical levels that of Gake et al., both in our own code, with the film's dielectric constants from perturbation theory in r²SCAN, at Γ in one to three of its cells.", "known_error": "In our tests, mostly on vacancies, H and main-group guests in oxides and nitrides, a site's thermodynamic level in HSE06 moved by 0.05 eV in VASP at the same structures (root mean square), by 0.2 in a cell four times as large, and by 0.2 with 60% more starts, which moved a mean of six sites by 0.1. Most hardly moved, and a few by 1 eV or more. Those starts moved HSE06's vertical levels by 0.4 eV, and formation energies in both HSE06 and r²SCAN by 0.2, apart from two sites in Si₃N₄. Where we compared them, HSE06's gaps of such cells lay from about 1.5 eV under measured ones (SiO₂ and AlN) to about 1 over (Nb₂O₅), so whether a level near an edge is in a real film's gap isn't settled.", "check_against_measurements": "In HSE06, eleven vertical levels in amorphous oxides were 0.9 eV from measured absorption, photoemission and detrapping energies (root mean square), which misses our bar of 0.6, though an absorption also has the attraction that these leave out. The error in a change was 1.2 eV, against 2.1 for predicting none. HSE06's thermodynamic levels in two silicate glasses failed against redox potentials in melts: under 80% of pairs were in order, and changes were worse than predicting none. A melt compensates each charge and these cells don't, and the errors follow the defect's charge, by about 1 eV for each unit.", "definitions": "A level is the Fermi level at which two relaxed charges are equal in energy, whatever barrier lies between them. A vertical level keeps the atoms of its first charge, and has no attraction between electron and hole. Each method's edges are its own highest filled and lowest empty levels of the same cell with nothing added. They can be tail states, and they and the film's own traps can lie on the miscoordinated atoms that a fast quench leaves. U is the level at which a charge gains an electron less that at which it loses one. It is given only at sites where every carrier is on or beside the defect, so its mean needn't be the difference of the mean levels. A carrier counts as spread if under about half of it lies in a sphere of 15 atoms' volume. So small a cell can't hold a shallow, hydrogen-like state. A state with no unpaired electron is spin-restricted. Each method has its own state of each charge, which is the lowest that it found, except that one with a spread carrier has to be 0.7 eV lower to count, and one with a carrier trapped elsewhere 0.5 eV. Charges that weren't tried can be lower, as the film itself can trap further carriers. A bond is any contact within 0.45 Å of the covalent radii's sum that no third atom bridges at over 80°. Formation energies have the Fermi level at the method's own valence edge, and exchange atoms with solid Br₂. They leave out what the glass itself gained, where undoing the defect shows a gain. An atom's spin or share is that in its Voronoi cell.", "charges_tried": ["+1", "0", "−1"], "site": "1 of 6", "place_angstrom": [0.53, 1.1, 2.17], "the_host_cells_atoms_by_number_of_bonds_in_r2scan": {"O": {"2": 14, "3": 55, "4": 3}, "Ti": {"4": 1, "5": 11, "6": 22, "7": 2}}, "structure_before_relaxing_made_from_the_r2scan_host": {"lattice_angstrom": [[10.664, 0.099, 0.021], [0.099, 10.546, 0.112], [0.021, 0.118, 11.075]], "positions_angstrom": {"O1": [8.8, 3.4, 10.56], "O2": [9.72, 7.33, 10.16], "O3": [4.75, 6.49, 8.78], "O4": [3.1, 1.81, 10.62], "O5": [5.94, 9.86, 2.09], "O6": [5.13, 2.06, 8.07], "O7": [6.82, 10.5, 8.27], "O8": [3.29, 4.92, 2.75], "O9": [7.16, 10.32, 5.16], "O10": [10.29, 5.09, 1.02], "O11": [1.79, 2.48, 8.04], "O12": [2.86, 7.14, 7.31], "O13": [4.77, 0.85, 5.67], "O14": [10.26, 10.37, 5.11], "O15": [7.7, 7.9, 4.35], "O16": [4.46, 7.49, 2.28], "O17": [3.17, 9.18, 0.49], "O18": [6.52, 1.99, 11.0], "O19": [8.03, 10.03, 11.21], "O20": [10.56, 7.24, 7.83], "O21": [1.97, 7.42, 9.89], "O22": [2.68, 9.36, 2.98], "O23": [3.44, 0.05, 8.22], "O24": [3.84, 6.53, 4.94], "O25": [1.55, 10.35, 9.68], "O26": [4.18, 1.03, 3.21], "O27": [5.15, 9.0, 4.48], "O28": [8.65, 10.0, 3.05], "O29": [1.54, 6.83, 1.8], "O30": [9.84, 3.79, 7.91], "O31": [1.67, 1.27, 3.7], "O32": [7.6, 3.96, 4.65], "O33": [9.68, 2.14, 3.57], "O34": [9.09, 7.87, 1.73], "O35": [2.23, 4.7, 11.14], "O36": [9.08, 6.11, 3.54], "O37": [8.79, 5.57, 6.03], "O38": [9.51, 9.46, 8.94], "O39": [1.17, 9.17, 7.6], "O40": [0.3, 9.16, 2.86], "O41": [4.83, 3.27, 4.34], "O42": [8.1, 3.45, 1.87], "O43": [4.47, 4.78, 6.66], "O44": [0.3, 9.07, 0.34], "O45": [8.47, 1.62, 6.17], "O46": [6.2, 7.94, 11.08], "O47": [2.41, 3.32, 5.16], "O48": [3.74, 4.14, 9.2], "O49": [6.92, 1.63, 3.42], "O50": [5.19, 10.28, 10.47], "O51": [0.47, 2.68, 10.43], "O52": [5.61, 3.86, 1.54], "O53": [7.49, 5.64, 0.33], "O54": [6.21, 4.44, 9.73], "O55": [10.56, 7.53, 4.98], "O56": [2.18, 8.62, 5.2], "O57": [6.32, 6.72, 5.97], "O58": [9.71, 1.13, 1.04], "O59": [5.24, 8.75, 7.02], "O60": [1.5, 4.92, 8.7], "O61": [6.12, 5.5, 3.34], "O62": [4.41, 6.05, 11.19], "O63": [0.78, 4.79, 3.56], "O64": [0.85, 3.05, 1.94], "O65": [8.29, 8.88, 6.92], "O66": [8.31, 1.38, 9.09], "O67": [10.45, 3.67, 5.52], "O68": [1.2, 5.61, 6.14], "O69": [10.38, 1.09, 7.86], "O70": [7.39, 6.85, 8.74], "O71": [2.15, 0.57, 5.9], "O72": [7.06, 3.81, 7.34], "Ti73": [9.82, 2.92, 1.1], "Ti74": [3.1, 5.91, 9.79], "Ti75": [6.64, 3.42, 3.13], "Ti76": [5.33, 3.8, 8.12], "Ti77": [3.32, 10.65, 10.24], "Ti78": [4.73, 5.55, 1.94], "Ti79": [8.93, 7.76, 8.34], "Ti80": [7.44, 5.97, 4.61], "Ti81": [0.98, 4.05, 7.27], "Ti82": [3.41, 1.68, 4.71], "Ti83": [3.72, 8.1, 3.95], "Ti84": [9.38, 8.11, 3.58], "Ti85": [5.81, 10.7, 3.7], "Ti86": [1.64, 8.59, 1.57], "Ti87": [0.62, 2.85, 3.87], "Ti88": [0.65, 8.61, 9.5], "Ti89": [4.6, 6.89, 6.95], "Ti90": [1.29, 10.05, 4.34], "Ti91": [9.83, 2.5, 9.2], "Ti92": [6.24, 6.41, 10.04], "Ti93": [1.54, 0.41, 7.6], "Ti94": [1.39, 4.95, 1.73], "Ti95": [1.28, 7.54, 6.52], "Ti96": [9.12, 6.42, 0.58], "Ti97": [3.77, 4.58, 4.9], "Ti98": [5.05, 0.29, 7.38], "Ti99": [10.35, 5.62, 4.93], "Ti100": [9.4, 9.91, 1.3], "Ti101": [5.06, 8.83, 0.93], "Ti102": [8.68, 0.77, 4.37], "Ti103": [2.23, 3.2, 9.84], "Ti104": [8.46, 3.6, 6.33], "Ti105": [6.75, 8.65, 5.86], "Ti106": [7.0, 3.58, 0.18], "Ti107": [6.84, 0.49, 10.09], "Ti108": [8.76, 10.77, 7.73], "Br109": [0.53, 1.1, 2.17]}}, "gap_in_hse06_ev": 4.27, "gap_in_r2scan_ev": 3.01, "levels": [{"charges": "+1/0", "above_valence_edge_in_hse06_ev": 3.29, "below_conduction_edge_in_hse06_ev": 0.98, "above_valence_edge_in_r2scan_ev": 2.41}, {"charges": "0/−1", "above_valence_edge_in_hse06_ev": 2.29, "below_conduction_edge_in_hse06_ev": 1.98, "above_valence_edge_in_r2scan_ev": 1.55}, {"charges": "+1/−1", "above_valence_edge_in_hse06_ev": 2.79, "below_conduction_edge_in_hse06_ev": 1.48, "above_valence_edge_in_r2scan_ev": 1.98}], "vertical_levels": [{"from_charge": "0", "to_charge": "+1", "above_valence_edge_in_hse06_ev": 1.09, "below_conduction_edge_in_hse06_ev": 3.18}, {"from_charge": "0", "to_charge": "−1", "above_valence_edge_in_hse06_ev": 4.0, "below_conduction_edge_in_hse06_ev": 0.27}, {"from_charge": "−1", "to_charge": "0", "above_valence_edge_in_hse06_ev": 1.02, "below_conduction_edge_in_hse06_ev": 3.25}], "u_by_charge_in_hse06_ev": {"0": -1.0}, "states_in_hse06": [{"charge": "+1", "unpaired_electrons": 0, "carriers": "on or beside the defect", "lowest_of_the_charges_tried_at_fermi_levels": "below 2.79 eV", "formation_energy_in_r2scan_ev": -0.56, "correction_included_in_hse06_ev": 0.27, "bonds_of_the_added_Br": "O at 1.87, O at 2.20 Å", "new_bonds_between_anions": ["O26–Br109 at 1.87 Å"], "unpaired_electrons_tried_in_either_method": [0, 2], "starts": {"HSE06": 1, "r²SCAN": 20}, "largest_force_ev_per_angstrom": 0.03, "relaxed_positions_of_atoms_that_moved_over_0.15_angstrom": {"O4": [3.1, 1.84, 10.47], "O6": [5.0, 2.13, 7.94], "O31": [1.66, 1.36, 3.83], "O41": [4.61, 3.3, 4.49], "O47": [2.35, 3.34, 5.52], "O60": [1.44, 4.79, 8.59], "Ti74": [3.18, 5.91, 9.95], "Ti75": [6.8, 3.45, 3.04], "Ti81": [1.0, 3.94, 7.13], "Ti82": [3.3, 1.75, 4.91], "Ti97": [3.66, 4.63, 5.06], "Ti103": [2.16, 3.29, 9.7], "Br109": [3.58, 1.53, 1.53]}}, {"charge": "0", "unpaired_electrons": 1, "carriers": "on or beside the defect", "formation_energy_in_r2scan_ev": 1.85, "bonds_of_the_added_Br": "Ti at 2.63 Å", "atoms_with_most_spin": [{"atom": "Br109", "spin": 0.62}, {"atom": "O4", "spin": 0.24, "from_the_added_atom_angstrom": 2.3, "bonds": "Ti at 1.81, Ti at 1.82 Å"}], "unpaired_electrons_tried_in_either_method": [1], "starts": {"HSE06": 1, "r²SCAN": 22}, "largest_force_ev_per_angstrom": 0.023, "relaxed_positions_of_atoms_that_moved_over_0.15_angstrom": {"O4": [3.13, 1.93, 10.09], "O6": [5.23, 2.05, 8.36], "O13": [4.73, 1.05, 6.02], "O26": [4.15, 0.92, 3.6], "O30": [9.8, 3.69, 7.8], "O41": [4.92, 3.41, 4.31], "O47": [2.5, 3.32, 5.39], "O48": [3.7, 4.31, 9.13], "O60": [1.34, 4.79, 8.55], "Ti74": [3.2, 5.94, 9.93], "Ti81": [0.98, 3.92, 7.07], "Ti82": [3.27, 1.6, 5.04], "Ti93": [1.5, 0.32, 7.73], "Ti98": [5.06, 0.29, 7.57], "Ti103": [2.09, 3.35, 9.63], "Br109": [3.28, 1.47, 1.32]}}, {"charge": "−1", "unpaired_electrons": 0, "lowest_of_the_charges_tried_at_fermi_levels": "above 2.79 eV", "formation_energy_in_r2scan_ev": 3.4, "correction_included_in_hse06_ev": -0.18, "bonds_of_the_added_Br": "Ti at 2.43, Ti at 2.69 Å", "unpaired_electrons_tried_in_either_method": [0, 2], "starts": {"HSE06": 1, "r²SCAN": 16}, "largest_force_ev_per_angstrom": 0.024, "relaxed_positions_of_atoms_that_moved_over_0.15_angstrom": {"O4": [3.32, 1.94, 10.12], "O17": [3.27, 8.87, 0.4], "O22": [2.72, 9.23, 3.02], "O26": [4.07, 1.05, 3.38], "O31": [1.57, 1.35, 3.91], "O47": [2.48, 3.37, 5.44], "O48": [3.72, 4.3, 9.15], "O60": [1.43, 4.8, 8.57], "O64": [0.71, 3.1, 1.94], "Ti81": [1.02, 3.95, 7.12], "Ti82": [3.35, 1.67, 4.89], "Ti103": [2.21, 3.24, 9.67], "Br109": [2.05, 0.76, 1.19]}}]}